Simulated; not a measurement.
{"formula": "KFeRhCl6", "space_group": "P312", "property": "magnetic ground state among collinear orders", "method": {"name": "r²SCAN+U+rVV10 (U = 2.5 eV on Fe)", "program": "dft", "known_error": "On oxides and halides with a U in our tests, it told rightly whether a magnet has a net moment or is an antiferromagnet in 158 of 184, missed measured ordered moments by 0.3 μB on average, and gave an order to 10 of 11 that really have none. Its competing phases and elements may have used any of our builds. Put on one zero, their energies agreed within 0.13 meV per atom in nine of ten, but about one magnetic run in fifty ended in another state."}, "notes": ["The moments are spins alone, and a site's is that within a sphere whose radius is about 0.4 of its atom's shortest bond.", "In our tests on five chlorides and bromides, the gap in r²SCAN with a U was up to 1.5 eV too narrow."], "caution": "Some of these results are doubtful; see the notes after them.", "values": {"magnetic_order": "ferromagnetic", "kind_of_order_is_decided_in_this_method": false, "net_moment_μB_per_formula_unit": 4.0, "magnetisation_T": 0.2, "site_moments_μB": {"Fe": 3.61, "Cl": 0.03}, "list_of_orders": [{"order": "spins opposed in 2/3 of the Fe–Fe pairs at 6.25 Å and none at 6.83 Å", "energy_meV_per_magnetic_atom": -0.2}, {"order": "spins opposed in none of the Fe–Fe pairs at 6.25 Å and all at 6.83 Å", "energy_meV_per_magnetic_atom": -0.1}, {"order": "spins opposed in 2/3 of the Fe–Fe pairs at 6.25 Å and all at 6.83 Å", "energy_meV_per_magnetic_atom": 0.0}, {"order": "parallel spins", "energy_meV_per_magnetic_atom": 0}]}, "structure": {"cell": {"a": 6.255, "c": 6.834}, "sites": [["K", "1a", 0, 0, 0], ["Fe", "1d", "1/3", "2/3", 0.5], ["Rh", "1f", "2/3", "1/3", 0.5], ["Cl", "6l", 0.3716, 0.0159, 0.698]], "relaxed_in": "r²SCAN+U+rVV10 (U = 2.5 eV on Fe)", "starting_structure": "a calculated one from the Alexandria database"}, "ground_state": {"method": "r²SCAN+U+rVV10", "program": "dft", "energy_above_hull_meV_per_atom": 32}, "notes_on_the_results": {"notes": ["By their coarse meshes of k-points, the list's energies can be several meV off.", "The lowest orders that were compared lie within 1 meV per magnetic atom of each other, so in this method the crystal would order only below about 10 K, if at all, unless other pairs of spins couple more strongly.", "The magnetic order is undecided, since the lowest states are too close to rank with confidence. One of them has opposed spins and no net moment, and the values are for another.", "No state is clearly lower than this one, of those found from five collinear starts. The list's distances and energies, per Fe, are from rougher runs with fewer k-points, on the structure relaxed from parallel spins. With the full k-points, and relaxed only where that promised a gain, the best other state lies 0.2 meV per Fe lower. That is so slight that parallel spins are shown by convention. The list leaves out the state without moments, which lies at +2076.", "The electrons with a U may settle in several states, and this is the lowest that a search found in this cell. The orbitals with a U have less symmetry than the starting structure, and the atoms were free to follow."]}}